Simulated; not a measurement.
{"material": "AlN with Zn on 16.7% of the cation sites and Ge on 16.7% of the cation sites, stress-free", "wanted": "its permittivity, stiffness and piezoelectric constants", "series": ["AlN with 8 Zn on cation sites and 8 X on cation sites, in a cell of 48 formula units, stress-free: the element X changes", "AlN with 8 X on cation sites and 8 Ge on cation sites, in a cell of 48 formula units, stress-free: the element X changes", "AlN with n Zn on cation sites and n Ge on cation sites, in a cell of 48 formula units, stress-free: the number n changes"], "method": "Plane-wave PAW DFT in our DFT code, at 0 K, in a neutral periodic cell of 48 formula units, Al32Zn8Ge8N48, with a smooth cutoff centred at 570 eV (510 in HSE06). Structures were searched with the learned potential PET-MAD, and relaxed on the forces of r²SCAN+rVV10. The cations are in one fixed quasi-random arrangement. The cell's a and c are relaxed, and it keeps its hexagonal shape. Values in r²SCAN, PBEsol, LDA and HSE06 are each relaxed again in that functional, on its own lattice. Gaps are between the last filled and the first empty level on four k-points that include Γ, after a search for lower electronic states. Optical permittivities and Born charges are by perturbation theory, on k-points that our DFT code refines. The ions' harmonic response, the stiffness and the Berry phases are by finite differences on the k-point (¼, ¼, ¼), and in HSE06 on those four points.", "definitions": "Permittivities are relative and at fixed strain, stiffnesses are at fixed field, and piezoelectric constants are the proper ones. All are those of one domain, with no part from moving walls, hopping defects or a change of phase. Axis 3 is c, from a cation to the anion that it bonds along c, and the tensors are averaged about it. d33f = e33/C33 and e31f = e31 − e33·C13/C33 are a clamped film's, kt² = e33²/(e33² + ε₀·ε33·C33), and the sound speed is the longitudinal one at open circuit. The effective polar frequency is that at which one vibration with all the Born charges' strength would give the ions' part of the permittivity. The shifts are means along axis 3, for a field or a strain along it, and linearity is tested only there. Coordinations are Hoppe's effective ones.", "known_errors": ["Mean errors of r²SCAN+rVV10 against measurements at room temperature, with marks that were set beforehand: undoped wurtzites' stiffness, 5% on 15 values (mark 10%); undoped wurtzites' piezoelectric constants, 17% on 6 values (mark 20%); undoped wurtzites' static permittivity, 8% on 5 values (mark 15%); AlScN's stiffness, 5% on 14 values (mark 10%) and 8% on 6 changes with doping (mark 50%); AlScN's piezoelectric constants e, 10% on 11 values (mark 20%) and 22% on 2 changes with doping (mark 50%); AlScN's piezoelectric constants d, 13% on 7 values (mark 30%); d33 in wurtzite alloys other than AlScN, 57% on 4 values (mark 30%), which misses; their gain in d33, 37% on 6 changes with doping (mark 50%); AlN alloys' coupling, 36% on 7 values (mark 30%) and 65% on 2 changes with doping (mark 50%), which misses; AlN alloys' sound speed, 6% on 5 values (mark 7%) and 20% on 3 changes with doping (mark 50%); AlN alloys' static permittivity, 19% on 8 values (mark 20%); wurtzites' optical permittivity, 12% on 11 values (mark 10%) and 37% on 5 changes with doping (mark 50%), which misses.", "For AlN and its alloys alone, the sizes were off by these amounts: static permittivity −35 to +15% (9 values); constants e −13 to +24% (14 values); constants d −22 to +28% (9 values); coupling −4 to +94% (7 values); stiffness −16 to +14% (19 values); optical permittivity −6 to −3% (3 values).", "Most alloys' measured values are films' or resonators', and laboratories differ by up to about half, so that error may not all be the method's. Strained films, GaN's piezoelectric constants and hosts other than AlN, GaN and ZnO weren't checked against measurements.", "Against denser k-meshes, in three alloys, the semilocal permittivities, stiffnesses and e33 moved by 0.2% at most, and the shears' e by under 2%.", "In 8 polar cells VASP, along our DFT code's patterns of shifts, differed on average by 12.6% in the ions' part of ε33, 1.2% in e33 and 0.3% in C33.", "In 12 nitride alloys, the standard deviation between two or three quasi-random arrangements was 0 to 8% in e33, 1 to 12% in d33f and 0 to 5% in ε33."], "phases": {"wurtzite": {"static_permittivity_33": {"r²SCAN+rVV10": 9.82, "r²SCAN": 9.87, "PBEsol": 10.54, "LDA": 10.2, "HSE06": 9.72}, "static_permittivity_11": {"r²SCAN+rVV10": 8.7, "r²SCAN": 8.74, "PBEsol": 9.29, "LDA": 9.02, "HSE06": 8.57}, "optical_permittivity_33": {"r²SCAN+rVV10": 4.87, "r²SCAN": 4.86, "PBEsol": 5.34, "LDA": 5.21, "HSE06": 4.68}, "optical_permittivity_11": {"r²SCAN+rVV10": 4.68, "r²SCAN": 4.67, "PBEsol": 5.11, "LDA": 4.99, "HSE06": 4.52}, "e33_C_per_m2": {"r²SCAN+rVV10": 1.11, "r²SCAN": 1.06, "PBEsol": 1.16, "LDA": 1.22, "HSE06": 1.12}, "e31_C_per_m2": {"r²SCAN+rVV10": -0.51, "r²SCAN": -0.49, "PBEsol": -0.54, "LDA": -0.57, "HSE06": -0.51}, "e15_C_per_m2": {"r²SCAN+rVV10": -0.32, "r²SCAN": -0.3, "PBEsol": -0.34, "LDA": -0.37, "HSE06": -0.32}, "d33_pm_per_V": {"r²SCAN+rVV10": 3.9, "r²SCAN": 3.7, "PBEsol": 4.4, "LDA": 4.4, "HSE06": 4.0}, "d31_pm_per_V": {"r²SCAN+rVV10": -1.8, "r²SCAN": -1.7, "PBEsol": -2.1, "LDA": -2.1, "HSE06": -1.8}, "d15_pm_per_V": {"r²SCAN+rVV10": -3.1, "r²SCAN": -2.9, "PBEsol": -3.6, "LDA": -3.7, "HSE06": -3.0}, "d33f_pm_per_V": {"r²SCAN+rVV10": 2.92, "r²SCAN": 2.79, "PBEsol": 3.26, "LDA": 3.25, "HSE06": 2.98}, "e31f_C_per_m2": {"r²SCAN+rVV10": -0.81, "r²SCAN": -0.76, "PBEsol": -0.87, "LDA": -0.92, "HSE06": -0.81}, "thickness_coupling_kt2_percent": {"r²SCAN+rVV10": 3.6, "r²SCAN": 3.3, "PBEsol": 3.9, "LDA": 4.2, "HSE06": 3.7}, "C33_GPa": {"r²SCAN+rVV10": 381, "r²SCAN": 378, "PBEsol": 355, "LDA": 376, "HSE06": 376}, "C11_GPa": {"r²SCAN+rVV10": 371, "r²SCAN": 369, "PBEsol": 346, "LDA": 365, "HSE06": 371}, "C12_GPa": {"r²SCAN+rVV10": 134, "r²SCAN": 130, "PBEsol": 128, "LDA": 137, "HSE06": 132}, "C13_GPa": {"r²SCAN+rVV10": 102, "r²SCAN": 99, "PBEsol": 100, "LDA": 107, "HSE06": 102}, "C44_GPa": {"r²SCAN+rVV10": 104, "r²SCAN": 105, "PBEsol": 95, "LDA": 99, "HSE06": 106}, "sound_speed_along_c_km_per_s": {"r²SCAN+rVV10": 9.63, "r²SCAN": 9.61, "PBEsol": 9.35, "LDA": 9.51, "HSE06": 9.59}, "gap_eV": {"r²SCAN+rVV10": 2.27, "r²SCAN": 2.28, "PBEsol": 1.77, "LDA": 1.97, "HSE06": 3.24}, "lattice_constants_A": {"r²SCAN+rVV10": [3.129, 5.058], "r²SCAN": [3.134, 5.066], "PBEsol": [3.136, 5.068], "LDA": [3.109, 5.027], "HSE06": [3.133, 5.055]}, "what_explains_them_in_r²SCAN+rVV10": {"c_over_a": 1.617, "mean_u": 0.3787, "least_and_most_buckling_of_a_column_A": [0.52, 0.68], "volume_per_cation_site_A3": 21.44, "density_g_per_cm3": 4.26, "by_element": {"Al": {"coordination": 3.9, "bond_A": 1.886, "bader_charge_e": 2.5, "born_charge_11_33_e": [2.59, 2.72], "shift_against_N_pm_per_MV_per_cm": 0.21, "shift_against_N_pm_per_percent_of_strain": 0.85}, "Zn": {"coordination": 3.9, "bond_A": 2.014, "bader_charge_e": 1.11, "born_charge_11_33_e": [1.81, 1.94], "shift_against_N_pm_per_MV_per_cm": 0.25, "shift_against_N_pm_per_percent_of_strain": 1.05}, "Ge": {"coordination": 3.9, "bond_A": 1.87, "bader_charge_e": 2.07, "born_charge_11_33_e": [3.07, 3.21], "shift_against_N_pm_per_MV_per_cm": 0.22, "shift_against_N_pm_per_percent_of_strain": 0.75}, "N": {"coordination": 3.9, "bond_A": 1.898, "bader_charge_e": -2.2, "born_charge_11_33_e": [-2.54, -2.67]}}, "largest_shear_stress_that_the_held_shape_leaves_GPa": 0.3, "effective_polar_frequency_11_33_per_cm": [613, 581], "ions'_part_of_the_permittivity_33": {"linear": 4.95, "between fields of ±1 MV/cm": 4.95}, "with_the_ions_clamped": {"e33_C_per_m2": -0.59, "C33_GPa": 472}, "ions'_part_of_e33_C_per_m2": {"linear": 1.71, "between strains of ±0.5%": 1.71}}}}, "changes": {"from": "AlN, stress-free", "the wurtzite phase's static permittivity along c": {"r²SCAN+rVV10": 0.67, "r²SCAN": 0.7, "PBEsol": 0.75, "LDA": 0.67, "HSE06": 0.57, "methods_agree_on_the_sign": "yes"}, "the wurtzite phase's e33, in C/m²": {"r²SCAN+rVV10": -0.4, "r²SCAN": -0.4, "PBEsol": -0.43, "LDA": -0.42, "HSE06": -0.41, "methods_agree_on_the_sign": "yes"}, "the wurtzite phase's d33 with its plane clamped, in pm/V": {"r²SCAN+rVV10": -1.0, "r²SCAN": -1.02, "PBEsol": -1.22, "LDA": -1.18, "HSE06": -1.04, "methods_agree_on_the_sign": "yes"}, "the wurtzite phase's thickness coupling kt², in %": {"r²SCAN+rVV10": -3.2, "r²SCAN": -3.1, "PBEsol": -3.7, "LDA": -3.7, "HSE06": -3.4, "methods_agree_on_the_sign": "yes"}, "the wurtzite phase's C33, in GPa": {"r²SCAN+rVV10": -3, "r²SCAN": -6, "PBEsol": 1, "LDA": 5, "HSE06": -5, "methods_agree_on_the_sign": "no"}}, "r²SCAN+rVV10_structure_of_the_wurtzite_phase": {"cell_A": [[9.386, 0.0, 0.0], [0.0, 10.838, 0.0], [0.0, 0.0, 10.116]], "fractional_positions": {"Al": "0.9968 0.9989 0.9982; 0.1673 0.2460 0.0010; 0.0030 0.1638 0.2496; 0.9988 0.0009 0.5014; 0.1677 0.2475 0.5031; 0.0009 0.1662 0.7483; 0.1649 0.4135 0.7461; 0.9958 0.6679 0.2520; 0.1668 0.9219 0.2492; 0.0008 0.4991 0.5065; 0.9960 0.6667 0.7465; 0.1664 0.9193 0.7482; 0.3302 0.1640 0.2498; 0.4973 0.4153 0.2495; 0.4985 0.2468 0.5017; 0.3332 0.5000 0.0004; 0.5029 0.7507 0.9920; 0.5020 0.9234 0.2535; 0.5044 0.7564 0.5047; 0.5009 0.9166 0.7502; 0.8351 0.2474 0.9953; 0.6657 0.1645 0.2518; 0.6657 0.0010 0.5002; 0.8338 0.2452 0.5025; 0.6639 0.1668 0.7461; 0.8327 0.4151 0.7460; 0.6661 0.5006 0.9952; 0.8312 0.9211 0.2539; 0.6660 0.4996 0.5052; 0.8320 0.7547 0.5032; 0.6678 0.6670 0.7498; 0.8333 0.9199 0.7491", "Zn": "0.1679 0.4096 0.2526; 0.3394 0.9987 0.9988; 0.3371 0.0033 0.5036; 0.3353 0.1639 0.7473; 0.5033 0.4136 0.7499; 0.3382 0.6707 0.7496; 0.6668 0.9986 0.9990; 0.8259 0.7569 0.9961", "Ge": "0.0010 0.4986 0.9967; 0.1685 0.7505 0.9952; 0.1601 0.7540 0.5034; 0.4993 0.2507 0.9995; 0.3345 0.6659 0.2473; 0.3308 0.4946 0.5064; 0.8347 0.4142 0.2509; 0.6693 0.6684 0.2537", "N": "0.9981 0.9981 0.1888; 0.1643 0.2405 0.1853; 0.9997 0.1666 0.4370; 0.1651 0.4194 0.4487; 0.0008 0.0020 0.6868; 0.1549 0.2541 0.6865; 0.0010 0.1668 0.9389; 0.1652 0.4170 0.9413; 0.9888 0.5050 0.1844; 0.1664 0.7474 0.1890; 0.9996 0.6639 0.4396; 0.1540 0.9082 0.4333; 0.9980 0.5007 0.6920; 0.1547 0.7530 0.6839; 0.0099 0.6599 0.9369; 0.1558 0.9081 0.9375; 0.3338 0.9970 0.2021; 0.5019 0.2514 0.1903; 0.3325 0.1797 0.4332; 0.4985 0.4220 0.4372; 0.3325 0.9872 0.6965; 0.5097 0.2467 0.6802; 0.3359 0.1777 0.9484; 0.4991 0.4178 0.9548; 0.3407 0.5064 0.1892; 0.5022 0.7479 0.1909; 0.3305 0.6671 0.4378; 0.5115 0.9107 0.4354; 0.3247 0.4976 0.6850; 0.5126 0.7520 0.6840; 0.3312 0.6660 0.9528; 0.5025 0.9061 0.9331; 0.6682 0.0022 0.2006; 0.8334 0.2531 0.1879; 0.6681 0.1699 0.4372; 0.8348 0.4167 0.4364; 0.6686 0.0016 0.6870; 0.8343 0.2503 0.6892; 0.6651 0.1818 0.9357; 0.8366 0.4178 0.9399; 0.6693 0.5006 0.1918; 0.8306 0.7509 0.2022; 0.6670 0.6641 0.4380; 0.8343 0.9176 0.4421; 0.6798 0.5055 0.6855; 0.8340 0.7510 0.6886; 0.6580 0.6584 0.9367; 0.8424 0.9229 0.9303"}}, "run_times": ["one phase's search with PET-MAD, and its r²SCAN+rVV10 relaxations in our DFT code, 2 runs (96 atoms): 131 to 133 s each on 8 vCPUs (AMD EPYC, Intel Xeon).", "r²SCAN+rVV10 relaxations and responses to fields and strains, for 1 phase, in our DFT code (96 atoms): 1,019 s on 16 vCPUs (AMD EPYC).", "the phases relaxed again in r²SCAN, in our DFT code, with steps from PET-MAD (96 atoms): 86 s on 8 vCPUs (Intel Xeon).", "r²SCAN relaxations and responses to fields and strains, for 1 phase, in our DFT code (96 atoms): 513 s on 16 vCPUs (AMD EPYC).", "the phases relaxed again in PBEsol, in our DFT code, with steps from PET-MAD (96 atoms): 44 s on 8 vCPUs (AMD EPYC).", "PBEsol relaxations and responses to fields and strains, for 1 phase, in our DFT code (96 atoms): 2,270 s on 16 vCPUs (Intel Xeon).", "the phases relaxed again in LDA, in our DFT code, with steps from PET-MAD (96 atoms): 110 s on 8 vCPUs (Intel Xeon).", "LDA relaxations and responses to fields and strains, for 1 phase, in our DFT code (96 atoms): 1,904 s on 16 vCPUs (Intel Xeon).", "HSE06 relaxations and responses to fields and strains, for 1 phase, in our DFT code (96 atoms): 4,839 s on 16 vCPUs (AMD EPYC)."]}